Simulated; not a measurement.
{"formula": "Sb2TeS2", "space_group": "R3m", "property": "shifts of the vibrations at Γ with pressure", "method": {"name": "harmonic modes at Γ, from force constants by displacements in r²SCAN+rVV10, in cells with 2% less and more volume, with the shape and atoms relaxed", "program": "The DFT code, with our own scripts for the modes and their slopes", "known_error": "In our tests on 14 insulators without moments, half of 62 measured slopes, all under 10 cm⁻¹ per GPa, were met within 0.4, and nine in ten within 1.1."}, "notes": ["A Grüneisen parameter is −d ln ν/d ln V, and a slope is that times the frequency over the bulk modulus, both at zero pressure and 0 K.", "Under 50 cm⁻¹ neither a Grüneisen parameter nor a slope counts as a value, since a small error in the forces can change them much.", "In our tests, two codes' Grüneisen parameters differed by up to 0.15 for lines above 170 cm⁻¹, and mostly by up to 0.4 for those from 90 to 150, and none under 90 was compared. For a line near 90 cm⁻¹ that pressure softens fast, they were −5.9 and −4.4.", "Polar modes are taken at their transverse frequencies.", "Wavevectors q are in the reciprocal axes of the conventional cell.", "The values leave out spin–orbit coupling.", "The remaining notes are on the crystal's structure and ground state.", "Without spin–orbit coupling, a narrow gap in r²SCAN+rVV10 of a compound of Sb, Te, Hg or Tl can be too wide as well as too narrow.", "With spin–orbit coupling a gap in r²SCAN+rVV10 is usually too narrow, so it needn't be nearer the real one than the gap without."], "caution": "Some of these results are doubtful; see the notes after them.", "structure": {"cell": {"a": 4.026, "c": 28.719}, "sites": [["Sb", "3a", 0, 0, 0], ["Sb", "3a", 0, 0, 0.2121], ["Te", "3a", 0, 0, 0.3958], ["S", "3a", 0, 0, 0.6048], ["S", "3a", 0, 0, 0.8312]], "relaxed_in": "r²SCAN+rVV10", "starting_structure": "a calculated one from the Alexandria database"}, "values": {"highest_mode_slope_cm-1_per_GPa": 3.0, "highest_mode_gruneisen_parameter": 0.39, "least_gruneisen_parameter_of_modes_from_50_cm-1": 0.04, "modes": [{"frequency_cm-1": 35, "symmetry": "E", "allowed_in": "Raman and infrared", "gruneisen_parameter": null, "slope_cm-1_per_GPa": null, "kinetic_energy_and_motion": "Sb 78%, Te 20%"}, {"frequency_cm-1": 77, "symmetry": "E", "allowed_in": "Raman and infrared", "gruneisen_parameter": 2.5, "slope_cm-1_per_GPa": 5.8, "kinetic_energy_and_motion": "S 61%, Sb 37%; stretches Sb–S"}, {"frequency_cm-1": 85, "symmetry": "A1", "allowed_in": "Raman and infrared", "gruneisen_parameter": 1.4, "slope_cm-1_per_GPa": 3.7, "kinetic_energy_and_motion": "Sb 57%, Te 27%, S 16%"}, {"frequency_cm-1": 135, "symmetry": "E", "allowed_in": "Raman and infrared", "gruneisen_parameter": 0.9, "slope_cm-1_per_GPa": 3.7, "kinetic_energy_and_motion": "Te 49%, Sb 28%, S 23%"}, {"frequency_cm-1": 191, "symmetry": "A1", "allowed_in": "Raman and infrared", "gruneisen_parameter": 0.41, "slope_cm-1_per_GPa": 2.4, "kinetic_energy_and_motion": "Sb 49%, Te 42%"}, {"frequency_cm-1": 210, "symmetry": "E", "allowed_in": "Raman and infrared", "gruneisen_parameter": 0.77, "slope_cm-1_per_GPa": 5.0, "kinetic_energy_and_motion": "S 99%; stretches Sb–S"}, {"frequency_cm-1": 221, "symmetry": "A1", "allowed_in": "Raman and infrared", "gruneisen_parameter": 0.04, "slope_cm-1_per_GPa": 0.2, "kinetic_energy_and_motion": "S 79%, Sb 21%; stretches Sb–S"}, {"frequency_cm-1": 251, "symmetry": "A1", "allowed_in": "Raman and infrared", "gruneisen_parameter": 0.39, "slope_cm-1_per_GPa": 3.0, "kinetic_energy_and_motion": "S 82%, Sb 17%"}], "bulk_modulus_GPa": 33, "percent_change_of_axes_for_1_percent_of_volume": {"a": 0.15, "c": 0.7}}, "ground_state": {"method": "r²SCAN+rVV10", "program": "dft", "energy_above_hull_meV_per_atom": 44, "magnetic_order": "none"}, "notes_on_the_results": {"notes": ["Its harmonic spectrum, by frozen waves, has a mode of 47i cm⁻¹ at q = (1/2, 0, 1/2), so the crystal may distort at 0 K, and all of this is for the undistorted structure."]}, "run_times": {"this_property": ["r²SCAN+rVV10 relaxation in a fixed cell, 5 runs (5 atoms, 392 k-points): from 6 s (1 step) to 11 s (5 steps) on 16 vCPUs (AMD EPYC), summing to 44 s.", "r²SCAN+rVV10 finite-difference Γ-point phonons with their ground state, 4 runs (5 atoms): from 19 s (200 k-points) to 65 s (722 k-points) on 16 vCPUs (AMD EPYC), summing to 3.2 min.", "Together these used 63 vCPU-minutes."]}}